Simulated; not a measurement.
{"material": "amorphous Ge₂₁Te₅₈Se₂₁", "family": "selector and phase-change alloys", "design": {"base": "Te", "second": "Se", "second_percent": 21, "third": "Ge", "third_percent": 21, "fourth": null, "fourth_percent": 0}, "nominal_atomic_percent": {"Ge": 21.0, "Se": 21.0, "Te": 58.0}, "method": "A learned potential (a NEP) cooled 6 melts of about 100 atoms (starting temperature 1200 K) at 0.7 K/ps, under 0.3 GPa, and another, PET-MAD, annealed them. r²SCAN+rVV10 then relaxed each glass's atoms and volume at 0 K. The melts were cooled under a load, which was chosen to bring six trial glasses near their measured densities. So fast a quench leaves more disorder than a real glass has, and the composition may really crystallise or unmix. VASP then calculated the cells in r²SCAN+rVV10 at one k-point, without spin. A cell counts as relaxed if no force is over 0.15 eV/Å. A learned potential proposes how the ions follow a strain or a field, and directions in which it slides are pinned. That can leave one cell's modulus a fifth too high. The moduli are Voigt's averages, an upper bound. Neighbours are counted within 0.4 Å of the sum of their covalent radii but not across four-membered rings, and their means are over the atoms. The mean bond length averages each kind of bond's median. The formation energy is from the elements' crystals and molecules, whose runs had their own cutoff and k-meshes, with no correction. The electrons' responses are plain r²SCAN's. The spectrum is of independent electrons on a finer mesh, with the empty bands raised by HSE06's shift. Tauc's line is fitted where α is 100,000 to 400,000 per cm. The index is at 1550 nm, from that spectrum alone. The index leaves out the defects' absorption, below the Tauc gap or under 0.25 eV in r²SCAN. From that cut up to the foot of the range of Tauc's fit, or to 0.2 eV above the cut if that is higher, ε₂ is capped by a curve of Tauc's form, (1 − cut/E)², which is scaled to meet the spectrum there, so that ε₂ falls to zero with no step. That shape is a choice. The index's standard error holds the cut and the cap still. A nearly gapless cell's index can be a fifth from the others'.", "check_against_measurements": {"summary": "Against measurements on chalcogenide films and glasses, this method's mean error, and its root-mean-square error in a change, were: density 3% low and 4% (32 cases, and 1 with no value); Young's modulus 14% low and 20% (32 cases); index 7% high and 11% (18 cases); dielectric constant κ 4% high and 24% (8 cases, and 2 with no value); Tauc gap 22% low and 29% (27 cases). Over amorphous materials of all sorts, they were 1% high and 2% for 50 bond lengths, and 1% high and 13% for 53 coordination numbers. Between like materials the Tauc gap did no better than predicting no change. There were too few cases to judge dielectric constant κ. No formation energy or thermal conductivity was compared. The check didn't have the cap on the spectrum, so the errors with that are untested.", "properties": {"density": {"bar": "met", "least_change_taken_as_resolved": "10%"}, "Young's modulus": {"bar": "missed, with an error in a change of 20%, against a bar of 13% and 44% for predicting no change", "least_change_taken_as_resolved": "22%"}, "refractive index": {"bar": "missed, with an error in a change of 11%, against a bar of 3.5% and 22% for predicting no change", "least_change_taken_as_resolved": "13%"}, "mean bond length": {"bar": "missed, with an error in a change of 2.7% among films, against a bar of 2% and 22% for predicting no change", "least_change_taken_as_resolved": "4%"}, "mean coordination number": {"bar": "missed, with an error in a change of 13% (15% among films), against a bar of 10% and 69% for predicting no change", "least_change_taken_as_resolved": "17%"}}, "failed": {"Tauc gap, between like materials": "an error in a change of 29%, against a bar of 9% and 24% for predicting no change"}}, "density_g_per_cm3": {"mean": 5.197, "standard_error": 0.028, "cells": 6}, "youngs_modulus_gpa": null, "refractive_index": {"mean": 3.776, "standard_error": 0.035, "cells": 4}, "static_dielectric_constant": {"mean": 20.563, "standard_error": 1.682, "cells": 2}, "tauc_gap_ev": {"mean": 0.786, "standard_error": 0.066, "cells": 4}, "mean_coordination": {"mean": 2.513, "standard_error": 0.018, "cells": 6}, "mean_bond_length_angstrom": {"mean": 2.616, "standard_error": 0.004, "cells": 6}, "formation_energy_ev_per_atom": {"mean": 0.001, "standard_error": 0.004, "cells": 6}, "reuss_lower_bound_on_youngs_modulus_gpa": null, "neighbours": {"Ge": {"Ge": {"number": 0.063, "median_distance_angstrom": 2.504}, "Se": {"number": 1.905, "median_distance_angstrom": 2.397}, "Te": {"number": 1.905, "median_distance_angstrom": 2.631}}, "Se": {"Ge": {"number": 1.905, "median_distance_angstrom": 2.397}, "Te": {"number": 0.151, "median_distance_angstrom": 2.58}}, "Te": {"Ge": {"number": 0.69, "median_distance_angstrom": 2.631}, "Se": {"number": 0.055, "median_distance_angstrom": 2.58}, "Te": {"number": 1.443, "median_distance_angstrom": 2.817}}}, "spectrum": {"note": "Near and below the gap it includes the defect states that so fast a quench leaves. There one cell's transition can dominate, and so coarse a mesh can exaggerate it.", "photon_energy_ev": [0.3, 0.8, 1.3, 1.8, 2.3, 2.8, 3.3, 3.8], "epsilon_2": [0.0, 2.975, 5.209, 10.101, 12.873, 12.63, 11.025, 9.356]}, "each_cells_hse06_gap_between_levels_at_gamma_ev": null, "hse06_shift_of_the_spectrum_ev": 0.361, "each_cells_refractive_index": [3.829, 3.745, 3.837, 3.691], "notes_on_the_results": {"why_null": "Values of each_cells_hse06_gap_between_levels_at_gamma_ev, youngs_modulus_gpa and reuss_lower_bound_on_youngs_modulus_gpa that aren't known to be sound are left out.", "remarks": ["Cell 1 gave no response to a field. Its gap in r²SCAN is under 0.25 eV, which is too narrow for a finite field.", "Cell 2 gave no response to a field. Its gap in r²SCAN is under 0.25 eV, which is too narrow for a finite field.", "HSE06's highest filled and lowest empty levels at Γ may be a defect's.", "HSE06's shift is how much further apart it puts the six levels on each side of the gap, on average, than r²SCAN does.", "Tauc's line is fitted to the cells' mean r²SCAN spectrum of independent electrons, raised by HSE06's shift, where α is 100,000 to 400,000 cm⁻¹.", "The cells that have a spectrum have a mean density of 5.173 g/cm³.", "These cells' mean spectrum absorbs at the index's wavelength (α is about 30,000 cm⁻¹, before any cap), so that figure is the real part.", "The index depends on the place and the shape of its cut. With a linear ramp from 0.2 eV below the cut to 0.2 eV above it, in place of the cap, it would be 3.815."]}, "run_times": ["melt and quench on a learned NEP in LAMMPS, and an anneal on PET-MAD-S 1.6, 6 runs (100 atoms): 819 to 1,059 s each on 4 vCPUs (AMD EPYC).", "r²SCAN+rVV10 relaxation in VASP, 6 runs (100 atoms): 660 to 1,915 s each on 16 vCPUs (AMD EPYC, Intel Xeon).", "r²SCAN response to a field in VASP, with no result, 2 runs: 110 to 122 s each on 16 vCPUs (AMD EPYC, Intel Xeon).", "r²SCAN+rVV10 elastic constants in VASP, 6 runs (100 atoms): 901 to 1,395 s each on 16 vCPUs (AMD EPYC).", "HSE06 levels in VASP, 4 runs (100 atoms): 166 to 442 s each on 16 vCPUs (AMD EPYC).", "r²SCAN optical spectrum in VASP, 4 runs (100 atoms): 560 to 741 s each on 16 vCPUs (AMD EPYC, Intel Xeon).", "r²SCAN response to a field in VASP, 2 runs (100 atoms): 3,575 to 4,802 s each on 16 vCPUs (AMD EPYC).", "r²SCAN+rVV10 force constants in VASP, 2 runs (100 atoms): 562 to 774 s each on 16 vCPUs (AMD EPYC, Intel Xeon)."]}